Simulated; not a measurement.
{"formula": "Na(O2)4", "space_group": "R-3m", "property": "band gap", "method": {"name": "HSE06, without phonons or spin–orbit coupling", "program": "dft", "known_error": "In our tests HSE06 and r²SCAN disagreed on which magnets are half-metals, as on Co₂MnSi and Co₂FeSi, and we have no test of one spin's gap against measurement."}, "notes": ["HSE06 exaggerates a metal's splitting of the spins, and can make a half-metal of one that really has no such gap, or no moments.", "The calculation keeps the crystal's symmetry, so it could miss a gap that needs orbitals or charges to order, or atoms to pair.", "The remaining notes are on the crystal's structure and ground state.", "r²SCAN can give a metal moments that are too large, or that the real one lacks, and can choose the wrong order."], "caution": "The crystal's structure or ground state is in some doubt; see the notes after the results.", "values": {"band_gap_eV": 0.0, "gap_of_one_spin_eV": 3.88, "sizes_of_the_largest_moments_within_atomic_spheres_μB": {"O": 0.55}}, "structure": {"cell": {"a": 5.925, "c": 13.32}, "sites": [["Na", "3a", 0, 0, 0], ["O", "6c", 0, 0, 0.4548], ["O", "18h", 0.162, 0.838, 0.787]], "relaxed_in": "r²SCAN", "starting_structure": "a guess, made by putting other elements into another crystal's structure, and relaxing or resizing it with learned potentials"}, "ground_state": {"method": "r²SCAN", "program": "dft", "energy_above_hull_meV_per_atom": 19, "band_gap_eV": 0.0, "magnetic_order": "ferrimagnetic", "kind_of_order_is_decided_in_this_method": false}, "notes_on_the_results": {"notes": ["The bands touch, cross or nearly do, so any gap is under 0.05 eV.", "The band edges aren't followed once the gap has closed, so how far the bands overlap or have crossed is unknown.", "It is a half-metal in HSE06: the majority spin has a gap of 3.88 eV, with the Fermi level about 2.7 eV above the gap's lower edge.", "In r²SCAN it is a half-metal too.", "The remaining notes are on the crystal's structure and ground state.", "The crystal's relaxation began in space group Cm with 9 atoms in the primitive cell, and ended within 0.03 Å of the higher symmetry of space group R-3m.", "Learned potentials relaxed some other structures of this formula and put them higher, and DFT didn't calculate them, so one may still be lower.", "The magnetic order is undecided, since the lowest states are too close to rank with confidence.", "The crystal's O₂ or O₃ groups have unpaired electrons, which r²SCAN spreads into a band. The superoxides of K, Rb and Cs are really insulators (Kováčik et al., 2012, arXiv:1206.1423), and this crystal may well be one too."]}, "run_times": {"this_property": ["HSE06 single point with band energies (9 atoms, 5×5×5 k-mesh, bands at 8 k-points, spin-polarised): 53 s on 16 vCPUs (AMD EPYC)."]}}